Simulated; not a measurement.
{"formula": "Mn3Pt", "space_group": "I4/mmm", "property": "magnetocrystalline anisotropy and orbital moments", "method": {"name": "r²SCAN with spin–orbit coupling, in the projected form, by second variation, summed by tetrahedra, without the spins' canting", "program": "dft", "known_error": "On 20 ferromagnetic metals in our tests, given their measured structures and orders, it had the measured easy direction for 16 and the anisotropy constant within a factor of two for 10, but another order can reverse its sign. r²SCAN has no unique form for spins that can tilt. On 60 random magnets with small cells, in the DFT code but with smearing, older PAW data and coarser k-meshes, the spin–orbit part in its multicollinear form, which we trust less, differed from the projected form's by a median of 21%, and had the other sign for 6."}, "notes": ["With so heavy an element, second variation can be a third off a self-consistent result.", "The anisotropy is for 0 K, and includes the dipolar energy. We haven't tested the orbital moments against measurements.", "The remaining notes are on the crystal's structure and ground state.", "r²SCAN can give a metal moments that are too large, or that the real one lacks, and can choose the wrong order.", "r²SCAN's large moments on Mn made several metals' volumes over 5% too large in our tests."], "caution": "The crystal's structure or ground state is in some doubt; see the notes after the results.", "values": {"anisotropy_constant_MJ_per_m3": 5.99, "anisotropy_energy_meV_per_magnetic_atom": 0.73, "easy_axis": "[0 1 −0.58]", "hard_axis": "[0 1 0.46]", "direction_is_clear_of_the_k_point_error": true, "orbital_moments_μB": {"spins along [0 1 −0.58]": {"Mn1": 0.02, "Mn2": 0.014}, "spins along a": {"Mn1": 0.017, "Mn2": 0.023}}}, "structure": {"cell": {"a": 3.914, "c": 7.632}, "sites": [["Mn", "2a", 0, 0, 0], ["Mn", "4d", 0, 0.5, 0.25], ["Pt", "2b", 0, 0, 0.5]], "relaxed_in": "r²SCAN", "starting_structure": "a calculated one from the Alexandria database"}, "ground_state": {"method": "r²SCAN", "program": "dft", "energy_above_hull_meV_per_atom": 0, "magnetic_order": "antiferromagnetic"}, "notes_on_the_results": {"notes": ["In the calculated order, spins are opposed in 3/4 of the Mn1–Mn2 pairs at 2.73 Å and in half of the Mn2–Mn2 pairs at 2.77 Å. An element's sites are numbered as they come in the structure. The real crystal's pattern can be another.", "Spin–orbit coupling is added to the collinear state by second variation. In r²SCAN the spin moments within atomic spheres are Mn1 ±3.78, Mn2 ±3.91 μB.", "The easiest direction is [0 1 −0.58]. Spins along a cost 0.73 meV per magnetic atom more, and along [0 1 0.46], the hardest, 1.84. The barrier between the first two is K = 5.99 MJ/m³, to within about 0.14 from the k-points and how they are summed. The order has less symmetry than the crystal, and this is for the domain whose spins are reversed by the shortest step along b and kept by that along a.", "In meV per magnetic atom, the energy along a less that along [0 1 −0.58] is made of +0.69 from spin–orbit coupling in second variation with smearing, −0.03 from removing the smearing and +0.07 from the dipolar fields between the atoms (without a sample's shape). Half the change in each element's spin–orbit energy is Mn +0.00, Pt +0.63. That splits what two elements cause together equally between them, and would add up to the first part if second order were exact.", "Orbital moments are means over a site's atoms, projected on orthogonalised (Löwdin) atomic orbitals, in second variation, and positive where parallel to the atom's spin.", "The dipolar part is summed over the spin density of the run without spin–orbit coupling. It leaves out each atom's field on itself, taking an atom to be all the points that lie nearest to it.", "In its projected form, r²SCAN sees the spin density only along the direction that is being tested, so a tilt of the spins away from that direction has no exchange field. Symmetry lets the spins cant when they lie along some of these directions. The projected form leaves out the energy of that canting, which can exceed the whole anisotropy, and reverse its sign.", "The finest k-mesh has 3,200 points. The directions' energies are summed on it by tetrahedra, which have no smearing but converge more slowly with the k-mesh. The density, the spin and orbital moments and the elements' shares have a Gaussian smearing of 0.1 eV. The PAW data and the cutoff, of 627 eV, are the defaults of the DFT code.", "The remaining notes are on the crystal's structure and ground state.", "A non-collinear magnetic order, of which none was calculated, is likely to be lower.", "In its magnetic order, a distortion strains the crystal by up to 2.6% and shifts atoms by up to 0.05 Å, which is averaged out in the structure that is given."]}, "run_times": {"this_property": ["r²SCAN single point (8 atoms, 400 k-points, spin-polarised): 20 s on 8 vCPUs (Intel Xeon).", "NumPy and SciPy, dipolar sum over the spin density: 2 s on 8 vCPUs (Intel Xeon).", "r²SCAN single point with force-theorem magnetic anisotropy, continued from the converged state (8 atoms, 400 k-points, 3,200-point k-mesh for the non-self-consistent bands, spin-polarised): 3.9 min on 8 vCPUs (Intel Xeon).", "Together these used 34 vCPU-minutes."]}}